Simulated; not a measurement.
{"formula": "CsCrUS4", "space_group": "P-1", "property": "magnetic ground state among collinear orders", "method": {"name": "r²SCAN+rVV10", "program": "dft", "known_error": "On compounds of Ce, Yb and the actinides in our tests, it told rightly whether a magnet has a net moment or is an antiferromagnet in 29 of 41, and gave moments to 30 of 43 that have no magnetic order. Its competing phases and elements may have used any of our builds. Put on one zero, their energies agreed within 0.13 meV per atom in nine of ten, but about one magnetic run in fifty ended in another state."}, "notes": ["The moments are spins alone, and a site's is that within a sphere whose radius is about 0.4 of its atom's shortest bond.", "A label such as S3 counts that element's sites, in the structure's order.", "The values with spin–orbit coupling rest on a further run, with no atom moved and the spins started along c. All the others leave it out. A small change in an actinide's spin doesn't show that the coupling matters little.", "A partly filled 5f shell has several states in r²SCAN, and a calculation can end in one that is up to 0.1 eV per atom above the lowest, with another gap and another ranking of the magnetic orders. An order of the 5f electrons can distort a crystal far more here than it really does: in our tests it strained a cubic one by 3.5%.", "The moments on uranium are the spins alone, without the orbital moment, which opposes the spin and is usually as large or larger. The real moments on uranium, and their order, may be quite different, or they may vanish.", "r²SCAN puts the filled 5f levels of uranium too high and the empty ones too low, so the real gap may be much wider than r²SCAN's."], "caution": "Some of these results are doubtful; see the notes after them.", "values": {"magnetic_order": "ferromagnetic", "kind_of_order_is_decided_in_this_method": false, "net_moment_μB_per_formula_unit": 5.0, "magnetisation_T": 0.31, "site_moments_μB": {"Cr": 2.52, "U": 2.0, "S3": -0.06, "S2": -0.05, "S1": -0.07, "S4": -0.07}, "with_spin_orbit": {"sizes_of_spin_moments_μB": {"Cr": 2.54, "U": 1.87}, "net_spin_moment_μB_per_formula_unit": 4.9}, "without_it_on_the_same_k_points": {"sizes_of_spin_moments_μB": {"Cr": 2.52, "U": 2.0}, "net_spin_moment_μB_per_formula_unit": 5.0}, "list_of_orders_from_another_structure_or_filling": [{"order": "parallel spins", "energy_meV_per_magnetic_atom": 0}, {"order": "spins opposed in none of the Cr–U pairs at 3.40 Å, none at 3.47 Å, none at 3.82 Å, none of the U–U pairs at 6.48 Å and all of the Cr–Cr pairs at 6.74 Å", "energy_meV_per_magnetic_atom": 0.3}, {"order": "spins opposed in none of the Cr–U pairs at 3.40 Å, none at 3.47 Å, half at 3.82 Å, all of the U–U pairs at 6.48 Å and half of the Cr–Cr pairs at 6.74 Å", "energy_meV_per_magnetic_atom": 20}, {"order": "spins opposed in all of the Cr–U pairs at 3.40 Å, none at 3.47 Å, half at 3.82 Å, all of the U–U pairs at 6.48 Å and half of the Cr–Cr pairs at 6.74 Å", "energy_meV_per_magnetic_atom": 88}, {"order": "Cr opposed to U (spins opposed in all of the Cr–U pairs at 3.40 Å, all at 3.47 Å, all at 3.82 Å, none of the U–U pairs at 6.48 Å and none of the Cr–Cr pairs at 6.74 Å)", "energy_meV_per_magnetic_atom": 189}]}, "structure": {"cell": {"a": 6.596, "b": 6.659, "c": 9.334, "alpha": 70.88, "beta": 88.08, "gamma": 79.87}, "sites": [["Cs", "2i", 0.2443, 0.258, 0.4481], ["Cr", "2i", 0.2874, 0.7596, 0.8432], ["U", "2i", 0.2023, 0.2313, 0.9512], ["S", "2i", 0.0027, 0.0171, 0.8014], ["S", "2i", 0.2231, 0.5432, 0.0749], ["S", "2i", 0.2627, 0.5508, 0.7003], ["S", "2i", 0.4997, 0.001, 0.1826]], "relaxed_in": "r²SCAN+rVV10", "starting_structure": "a calculated one from the Alexandria database"}, "ground_state": {"method": "r²SCAN+rVV10", "program": "dft", "energy_above_hull_meV_per_atom": 107}, "notes_on_the_results": {"notes": ["By their coarse meshes of k-points, the list's energies can be several meV off.", "The runs in the list of orders had another structure, spin state or filling of the orbitals than the ground state, so their energies don't measure the coupling of its spins.", "The crystal's relaxation began in space group P2_1/m with 14 atoms in the primitive cell, and didn't keep that symmetry.", "The magnetic order is undecided, since an order that lay near or below parallel spins in rougher runs has no final run on this structure. The values are for the lowest that has one.", "This is the lowest state found from 21 collinear starts. The list's distances and energies, per Cr or U atom, are from rougher runs with fewer k-points, on the structure to which parallel spins first relaxed. With the two compared states relaxed and with the full k-points, the best other state (spins opposed in none of the Cr–U pairs at 3.40 Å, none at 3.47 Å, half at 3.82 Å, all of U–U at 6.48 Å and half of Cr–Cr at 6.74 Å) lies 13.9 meV per Cr or U atom higher. The list leaves out further states, from +36 up. In the list, the states at 0, +0.3 and +189 are metals.", "Parallel spins gain 52 meV per Cr or U atom by a distortion that changes the crystal's symmetry, to which an opposed order led. Much of that gain may come from another filling of the f orbitals, and not from the atoms' moves.", "Another order, which lay 0.3 meV per Cr or U atom above parallel spins in the rougher runs, has no final run on this state's structure. So their lead may be smaller."]}}